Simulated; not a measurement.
{"material": "amorphous Ti₀.₈Tm₀.₂O₁.₉ on 4H-SiC", "family": "amorphous insulators on GaN and silicon carbide", "design": {"channel": "4H-SiC", "host": "Ti", "guest": "Tm", "share": 0.2, "nitrogen": 0}, "what": "one periodic stack of amorphous Ti₀.₈Tm₀.₂O₁.₉ and 4H-SiC(0001), with two interfaces", "formula": "Ti24Tm6C120H24O69Si120", "method": "Quenched from the melt with the learned potential PET-MAD, and partly relaxed in r²SCAN (our DFT code) with the channel's inner planes held. The barriers use this stack's line-up, HSE06 edges for the channel, and dielectric-dependent PBE0 edges for the vibrating glass. The channel is two mirrored halves, whose backs are capped with hydrogen and face each other across a gap.", "check_against_measurements": {"summary": "Barriers for holes were compared with 18 photoemission values from three groups, mostly of simple oxides on GaN. A change of insulator within one group's values was 0.63 eV off, against 1.03 eV for predicting no change, but among the metal oxides alone it was hardly better than predicting no change. Barriers for electrons failed the same check (1.6 eV off, no better than no change), and oxynitrides, the interface's own dipole and the other properties are unchecked.", "properties": {"barrier for holes": {"bar": "missed, with an error in a change of 0.63 eV, where 0.5 was allowed and predicting no change gives 1.03", "least_change_taken_as_resolved": "0.65 eV"}}, "failed": {"barrier for electrons": "an error in a change of 1.63 eV, against a bar of 0.50 and 1.60 for predicting no change"}}, "known_limit": "Against 12 measured cases on GaN and SiC, ten of this method's conduction edges were within about 0.8 eV, as often high as low. MgO's was about 3 eV too low, and that of an oxide of Al and Ti 1.5 eV too high. So a change in the barrier for electrons between insulators was no better than predicting none. Where our DFT code holds a lanthanide's 4f shell in the core, it uses pslibrary's PAW files with an added f projector. That projector was set by agreement with VASP, so a repeat in VASP isn't wholly independent.", "caveats": ["The learned potential treated Tm as Lu. DFT has Tm with its 4f shell in the core, so the edges leave out any 4f levels.", "By our own rule, a cell is partly crystallised if its cations' strongest Bragg peak is over half a perfect crystal's. Glassy ones have 0.15 to 0.4 of it, and some lie between.", "The hybrid's gaps of these glasses can miss those of real films by about 2 eV either way. Silica's is 9.9 eV against a measured 8.9 (Afanas'ev and Stesmans, 2000), and MgO's barriers on GaN are 2.3 eV for holes and 0.1 for electrons, against a measured 1.2 and 2.8 (Supardan and colleagues, 2019)."], "quench_ps": 13.8, "partly_crystallised": false, "strongest_bragg_peak_of_the_cations": 0.322, "barriers_ev": {"electrons": -0.234, "holes": 1.92}, "r2scan_gap_at_one_k_point_ev": 1.75, "largest_force_left_ev_angstrom": 0.126, "structure_from_learned_potential": {"lattice_angstrom": [[9.228, 5.328, 0.0], [-9.228, 5.328, 0.0], [0.0, 0.0, 43.13]], "sites_fractional": [["Si", 0.0023, 0.5008, 0.6349], ["Si", 0.1669, 0.8289, 0.6353], ["Si", 0.997, 0.0032, 0.6348], ["Si", 0.1668, 0.3332, 0.6355], ["Si", 0.3339, 0.6648, 0.6344], ["Si", 0.3347, 0.17, 0.6364], ["Si", 0.5005, 0.5003, 0.6349], ["Si", 0.6679, 0.8344, 0.6363], ["Si", 0.4954, 0.0031, 0.6348], ["Si", 0.6639, 0.335, 0.636], ["Si", 0.835, 0.6746, 0.6385], ["Si", 0.8267, 0.1675, 0.6371], ["C", 0.1674, 0.6651, 0.62], ["C", 0.3286, 1.0, 0.6208], ["C", 0.167, 0.1678, 0.6213], ["C", 0.3337, 0.4993, 0.6202], ["C", 0.5, 0.835, 0.6216], ["C", 0.4997, 0.3345, 0.6205], ["C", 0.6677, 0.668, 0.6216], ["C", 0.8301, 0.0025, 0.6207], ["C", 0.6636, 0.169, 0.6207], ["C", 0.8342, 0.5042, 0.623], ["C", 0.0014, 0.8351, 0.6219], ["C", 0.9979, 0.3317, 0.6219], ["Si", 0.1668, 0.6664, 0.5766], ["Si", 0.3321, 0.0001, 0.5771], ["Si", 0.1669, 0.1669, 0.5773], ["Si", 0.3334, 0.4997, 0.5768], ["Si", 0.5004, 0.8337, 0.5774], ["Si", 0.4999, 0.3333, 0.577], ["Si", 0.6673, 0.667, 0.5775], ["Si", 0.8323, 0.0006, 0.5772], ["Si", 0.6662, 0.1671, 0.5772], ["Si", 0.8333, 0.5012, 0.5779], ["Si", 0.0001, 0.8333, 0.5776], ["Si", 0.9994, 0.3326, 0.5775], ["C", 0.1667, 0.5, 0.5625], ["C", 0.3333, 0.8333, 0.5625], ["C", 0.1667, 1.0, 0.5625], ["C", 0.3333, 0.3333, 0.5625], ["C", 0.5, 0.6667, 0.5625], ["C", 0.5, 0.1667, 0.5625], ["C", 0.6667, 0.5, 0.5625], ["C", 0.8333, 0.8333, 0.5625], ["C", 0.6667, 1.0, 0.5625], ["C", 0.8333, 0.3333, 0.5625], ["C", 0.0, 0.6667, 0.5625], ["C", 0.0, 0.1667, 0.5625], ["Si", 0.1667, 0.5, 0.5186], ["Si", 0.3333, 0.8333, 0.5186], ["Si", 0.1667, 1.0, 0.5186], ["Si", 0.3333, 0.3333, 0.5186], ["Si", 0.5, 0.6667, 0.5186], ["Si", 0.5, 0.1667, 0.5186], ["Si", 0.6667, 0.5, 0.5186], ["Si", 0.8333, 0.8333, 0.5186], ["Si", 0.6667, 1.0, 0.5186], ["Si", 0.8333, 0.3333, 0.5186], ["Si", 0.0, 0.6667, 0.5186], ["Si", 0.0, 0.1667, 0.5186], ["C", 0.1667, 0.6667, 0.504], ["C", 0.3333, 0.0, 0.504], ["C", 0.1667, 0.1667, 0.504], ["C", 0.3333, 0.5, 0.504], ["C", 0.5, 0.8333, 0.504], ["C", 0.5, 0.3333, 0.504], ["C", 0.6667, 0.6667, 0.504], ["C", 0.8333, 0.0, 0.504], ["C", 0.6667, 0.1667, 0.504], ["C", 0.8333, 0.5, 0.504], ["C", 0.0, 0.8333, 0.504], ["C", 0.0, 0.3333, 0.504], ["Si", 0.1667, 0.6667, 0.4602], ["Si", 0.3333, 0.0, 0.4602], ["Si", 0.1667, 0.1667, 0.4602], ["Si", 0.3333, 0.5, 0.4602], ["Si", 0.5, 0.8333, 0.4602], ["Si", 0.5, 0.3333, 0.4602], ["Si", 0.6667, 0.6667, 0.4602], ["Si", 0.8333, 0.0, 0.4602], ["Si", 0.6667, 0.1667, 0.4602], ["Si", 0.8333, 0.5, 0.4602], ["Si", 0.0, 0.8333, 0.4602], ["Si", 0.0, 0.3333, 0.4602], ["C", 1.0, 0.5, 0.4458], ["C", 0.1667, 0.8333, 0.4458], ["C", 0.0, 0.0, 0.4458], ["C", 0.1667, 0.3333, 0.4458], ["C", 0.3333, 0.6667, 0.4458], ["C", 0.3333, 0.1667, 0.4458], ["C", 0.5, 0.5, 0.4458], ["C", 0.6667, 0.8333, 0.4458], ["C", 0.5, 1.0, 0.4458], ["C", 0.6667, 0.3333, 0.4458], ["C", 0.8333, 0.6667, 0.4458], ["C", 0.8333, 0.1667, 0.4458], ["Si", 1.0, 0.5, 0.4019], ["Si", 0.1667, 0.8333, 0.4019], ["Si", 0.0, 0.0, 0.4019], ["Si", 0.1667, 0.3333, 0.4019], ["Si", 0.3333, 0.6667, 0.4019], ["Si", 0.3333, 0.1667, 0.4019], ["Si", 0.5, 0.5, 0.4019], ["Si", 0.6667, 0.8333, 0.4019], ["Si", 0.5, 1.0, 0.4019], ["Si", 0.6667, 0.3333, 0.4019], ["Si", 0.8333, 0.6667, 0.4019], ["Si", 0.8333, 0.1667, 0.4019], ["C", 0.1667, 0.6667, 0.3873], ["C", 0.3333, 0.0, 0.3873], ["C", 0.1667, 0.1667, 0.3873], ["C", 0.3333, 0.5, 0.3873], ["C", 0.5, 0.8333, 0.3873], ["C", 0.5, 0.3333, 0.3873], ["C", 0.6667, 0.6667, 0.3873], ["C", 0.8333, 0.0, 0.3873], ["C", 0.6667, 0.1667, 0.3873], ["C", 0.8333, 0.5, 0.3873], ["C", 0.0, 0.8333, 0.3873], ["C", 0.0, 0.3333, 0.3873], ["H", 0.1667, 0.6667, 0.3624], ["H", 0.3333, 0.0, 0.3624], ["H", 0.1667, 0.1667, 0.3624], ["H", 0.3333, 0.5, 0.3624], ["H", 0.5, 0.8333, 0.3624], ["H", 0.5, 0.3333, 0.3624], ["H", 0.6667, 0.6667, 0.3624], ["H", 0.8333, 0.0, 0.3624], ["H", 0.6667, 0.1667, 0.3624], ["H", 0.8333, 0.5, 0.3624], ["H", 0.0, 0.8333, 0.3624], ["H", 0.0, 0.3333, 0.3624], ["Si", 0.0026, 0.5042, 0.9995], ["Si", 0.1641, 0.8361, 0.9993], ["Si", 0.0025, 0.0049, 0.0011], ["Si", 0.1683, 0.3401, 0.9996], ["Si", 0.3324, 0.6708, 0.9987], ["Si", 0.3339, 0.1742, 1.0], ["Si", 0.5043, 0.5052, 0.0007], ["Si", 0.6709, 0.8388, 0.9991], ["Si", 0.4935, 0.0001, 0.9988], ["Si", 0.6666, 0.3355, 0.0013], ["Si", 0.8348, 0.6699, 0.0006], ["Si", 0.8344, 0.1681, 0.0001], ["C", 0.1673, 0.6712, 0.0145], ["C", 0.3302, 0.0034, 0.0141], ["C", 0.1674, 0.1728, 0.0145], ["C", 0.3358, 0.5051, 0.0139], ["C", 0.5009, 0.8361, 0.013], ["C", 0.5011, 0.3369, 0.0154], ["C", 0.6696, 0.6722, 0.0147], ["C", 0.8349, 0.0031, 0.0153], ["C", 0.6648, 0.1662, 0.0133], ["C", 0.8354, 0.5026, 0.0146], ["C", 0.0002, 0.8364, 0.0146], ["C", 0.0, 0.3364, 0.0142], ["Si", 0.1669, 0.6676, 0.0581], ["Si", 0.3326, 0.0004, 0.0581], ["Si", 0.1668, 0.168, 0.0584], ["Si", 0.3337, 0.501, 0.058], ["Si", 0.5001, 0.8336, 0.0576], ["Si", 0.5, 0.3338, 0.0587], ["Si", 0.6672, 0.6679, 0.0584], ["Si", 0.8334, 0.0003, 0.0586], ["Si", 0.6661, 0.1661, 0.0579], ["Si", 0.834, 0.5005, 0.0584], ["Si", 0.0001, 0.8337, 0.0585], ["Si", 0.0, 0.3338, 0.0582], ["C", 0.1667, 0.5, 0.0728], ["C", 0.3333, 0.8333, 0.0728], ["C", 0.1667, 1.0, 0.0728], ["C", 0.3333, 0.3333, 0.0728], ["C", 0.5, 0.6667, 0.0728], ["C", 0.5, 0.1667, 0.0728], ["C", 0.6667, 0.5, 0.0728], ["C", 0.8333, 0.8333, 0.0728], ["C", 0.6667, 1.0, 0.0728], ["C", 0.8333, 0.3333, 0.0728], ["C", 0.0, 0.6667, 0.0728], ["C", 0.0, 0.1667, 0.0728], ["Si", 0.1667, 0.5, 0.1168], ["Si", 0.3333, 0.8333, 0.1168], ["Si", 0.1667, 1.0, 0.1168], ["Si", 0.3333, 0.3333, 0.1168], ["Si", 0.5, 0.6667, 0.1168], ["Si", 0.5, 0.1667, 0.1168], ["Si", 0.6667, 0.5, 0.1168], ["Si", 0.8333, 0.8333, 0.1168], ["Si", 0.6667, 1.0, 0.1168], ["Si", 0.8333, 0.3333, 0.1168], ["Si", 0.0, 0.6667, 0.1168], ["Si", 0.0, 0.1667, 0.1168], ["C", 0.1667, 0.6667, 0.1314], ["C", 0.3333, 0.0, 0.1314], ["C", 0.1667, 0.1667, 0.1314], ["C", 0.3333, 0.5, 0.1314], ["C", 0.5, 0.8333, 0.1314], ["C", 0.5, 0.3333, 0.1314], ["C", 0.6667, 0.6667, 0.1314], ["C", 0.8333, 0.0, 0.1314], ["C", 0.6667, 0.1667, 0.1314], ["C", 0.8333, 0.5, 0.1314], ["C", 0.0, 0.8333, 0.1314], ["C", 0.0, 0.3333, 0.1314], ["Si", 0.1667, 0.6667, 0.1751], ["Si", 0.3333, 0.0, 0.1751], ["Si", 0.1667, 0.1667, 0.1751], ["Si", 0.3333, 0.5, 0.1751], ["Si", 0.5, 0.8333, 0.1751], ["Si", 0.5, 0.3333, 0.1751], ["Si", 0.6667, 0.6667, 0.1751], ["Si", 0.8333, 0.0, 0.1751], ["Si", 0.6667, 0.1667, 0.1751], ["Si", 0.8333, 0.5, 0.1751], ["Si", 0.0, 0.8333, 0.1751], ["Si", 0.0, 0.3333, 0.1751], ["C", 1.0, 0.5, 0.1896], ["C", 0.1667, 0.8333, 0.1896], ["C", 0.0, 0.0, 0.1896], ["C", 0.1667, 0.3333, 0.1896], ["C", 0.3333, 0.6667, 0.1896], ["C", 0.3333, 0.1667, 0.1896], ["C", 0.5, 0.5, 0.1896], ["C", 0.6667, 0.8333, 0.1896], ["C", 0.5, 1.0, 0.1896], ["C", 0.6667, 0.3333, 0.1896], ["C", 0.8333, 0.6667, 0.1896], ["C", 0.8333, 0.1667, 0.1896], ["Si", 1.0, 0.5, 0.2335], ["Si", 0.1667, 0.8333, 0.2335], ["Si", 0.0, 0.0, 0.2335], ["Si", 0.1667, 0.3333, 0.2335], ["Si", 0.3333, 0.6667, 0.2335], ["Si", 0.3333, 0.1667, 0.2335], ["Si", 0.5, 0.5, 0.2335], ["Si", 0.6667, 0.8333, 0.2335], ["Si", 0.5, 1.0, 0.2335], ["Si", 0.6667, 0.3333, 0.2335], ["Si", 0.8333, 0.6667, 0.2335], ["Si", 0.8333, 0.1667, 0.2335], ["C", 0.1667, 0.6667, 0.2481], ["C", 0.3333, 0.0, 0.2481], ["C", 0.1667, 0.1667, 0.2481], ["C", 0.3333, 0.5, 0.2481], ["C", 0.5, 0.8333, 0.2481], ["C", 0.5, 0.3333, 0.2481], ["C", 0.6667, 0.6667, 0.2481], ["C", 0.8333, 0.0, 0.2481], ["C", 0.6667, 0.1667, 0.2481], ["C", 0.8333, 0.5, 0.2481], ["C", 0.0, 0.8333, 0.2481], ["C", 0.0, 0.3333, 0.2481], ["H", 0.1667, 0.6667, 0.2729], ["H", 0.3333, 0.0, 0.2729], ["H", 0.1667, 0.1667, 0.2729], ["H", 0.3333, 0.5, 0.2729], ["H", 0.5, 0.8333, 0.2729], ["H", 0.5, 0.3333, 0.2729], ["H", 0.6667, 0.6667, 0.2729], ["H", 0.8333, 0.0, 0.2729], ["H", 0.6667, 0.1667, 0.2729], ["H", 0.8333, 0.5, 0.2729], ["H", 0.0, 0.8333, 0.2729], ["H", 0.0, 0.3333, 0.2729], ["Tm", 0.0647, 0.2415, 0.8692], ["Tm", 0.2982, 0.9939, 0.7048], ["O", 0.8196, 0.0028, 0.7239], ["O", 0.6207, 0.7693, 0.8898], ["O", 0.4926, 0.4923, 0.6732], ["Tm", 0.8331, 0.3598, 0.7068], ["O", 0.3262, 0.6458, 0.6727], ["O", 0.1461, 0.4547, 0.8434], ["O", 0.3818, 0.842, 0.7247], ["O", 0.3049, 0.6076, 0.9011], ["Ti", 0.4458, 0.7565, 0.8795], ["Ti", 0.3271, 0.4734, 0.6974], ["O", 0.1338, 0.7154, 0.9081], ["O", 0.4717, 0.0152, 0.7876], ["O", 0.8206, 0.5456, 0.912], ["Ti", 0.3083, 0.6, 0.8148], ["O", 0.5279, 0.3777, 0.9096], ["Ti", 0.5186, 0.3423, 0.7066], ["O", 0.9774, 0.0047, 0.6719], ["O", 0.6789, 0.4067, 0.7321], ["O", 0.8726, 0.0669, 0.9022], ["O", 0.0157, 0.5054, 0.6736], ["O", 0.8349, 0.6621, 0.9623], ["Ti", 0.323, 0.8941, 0.9306], ["O", 0.5777, 0.9366, 0.8465], ["Ti", 0.8439, 0.3399, 0.8228], ["O", 0.1807, 0.3397, 0.6736], ["O", 0.129, 0.1317, 0.7657], ["O", 0.237, 0.5428, 0.7246], ["O", 0.9256, 0.8237, 0.9038], ["O", 0.0186, 0.5105, 0.9614], ["Ti", 0.606, 0.9681, 0.8061], ["O", 0.0024, 0.0087, 0.9629], ["Ti", 0.8153, 0.8161, 0.7929], ["O", 0.8615, 0.8195, 0.7494], ["Ti", 0.828, 0.1234, 0.7539], ["O", 0.4701, 0.9052, 0.9034], ["O", 0.1657, 0.2119, 0.8288], ["O", 0.6748, 0.8369, 0.6743], ["O", 0.2198, 0.4374, 0.7847], ["O", 0.1771, 0.8038, 0.6734], ["Ti", 0.1703, 0.6467, 0.6997], ["O", 0.8391, 0.1556, 0.962], ["O", 0.2283, 0.9171, 0.7577], ["O", 0.9563, 0.4489, 0.7917], ["O", 0.3326, 0.1935, 0.9627], ["Ti", 0.854, 0.0111, 0.9426], ["O", 0.6847, 0.145, 0.7349], ["Ti", 0.5737, 0.4869, 0.8206], ["O", 0.3134, 0.0339, 0.9114], ["O", 0.6934, 0.8566, 0.961], ["O", 0.8429, 0.7053, 0.6765], ["O", 0.4439, 0.3237, 0.7957], ["Ti", 0.0696, 0.9403, 0.7591], ["Ti", 0.0911, 0.4897, 0.7612], ["Ti", 0.1237, 0.5634, 0.873], ["O", 0.4715, 0.7812, 0.7919], ["O", 0.7683, 0.9692, 0.7858], ["O", 0.4819, 0.0065, 0.6723], ["O", 0.6605, 0.3428, 0.6742], ["Tm", 0.5791, 0.2417, 0.7705], ["Ti", 0.1653, 0.5034, 0.9382], ["O", 0.3504, 0.1791, 0.6742], ["O", 0.682, 0.3694, 0.8276], ["O", 0.8041, 0.1735, 0.6746], ["O", 0.208, 0.6682, 0.7841], ["Ti", 0.7419, 0.4356, 0.8748], ["O", 0.1509, 0.8326, 0.9607], ["Ti", 0.6542, 0.478, 0.9405], ["Ti", 0.7716, 0.763, 0.8733], ["O", 0.0544, 0.4103, 0.9017], ["O", 0.8016, 0.8499, 0.838], ["Ti", 0.9805, 0.7219, 0.9275], ["O", 0.0725, 0.9296, 0.7149], ["O", 0.5282, 0.5133, 0.9632], ["O", 0.8605, 0.2114, 0.8488], ["O", 0.6648, 0.3433, 0.9633], ["Ti", 0.8843, 0.8687, 0.7021], ["Ti", 0.2429, 0.2745, 0.7931], ["O", 0.0311, 0.5831, 0.7299], ["O", 0.9678, 0.3062, 0.742], ["Ti", 0.3442, 0.2181, 0.9204], ["O", 0.6769, 0.5681, 0.8602], ["O", 0.3971, 0.4022, 0.7256], ["O", 0.4391, 0.5505, 0.8289], ["O", 0.6706, 0.2585, 0.8873], ["O", 0.7377, 0.1849, 0.7935], ["O", 0.9268, 0.5008, 0.8584], ["O", 0.4597, 0.9863, 0.9615], ["Tm", 0.6951, 0.0807, 0.8828], ["Tm", 0.6188, 0.9696, 0.7009], ["O", 0.2993, 0.7153, 0.8485], ["O", 0.3143, 0.6682, 0.9608], ["O", 0.4386, 0.1785, 0.7309], ["O", 0.9988, 0.8687, 0.7988], ["O", 0.6883, 0.616, 0.7943], ["Ti", 0.346, 0.8417, 0.7668], ["O", 0.2121, 0.2383, 0.9021], ["O", 0.1716, 0.3646, 0.9616]]}, "structure_after_r2scan": {"lattice_angstrom": [[9.228, 5.328, 0.0], [-9.228, 5.328, 0.0], [0.0, 0.0, 43.13]], "sites_fractional": [["Si", 0.0012, 0.4965, 0.634], ["Si", 0.1669, 0.8248, 0.6354], ["Si", 0.9986, 0.0007, 0.6347], ["Si", 0.1677, 0.3305, 0.6353], ["Si", 0.3341, 0.6617, 0.6342], ["Si", 0.3355, 0.1666, 0.6368], ["Si", 0.501, 0.4981, 0.6347], ["Si", 0.6688, 0.831, 0.636], ["Si", 0.4963, 0.9997, 0.6349], ["Si", 0.6644, 0.3321, 0.6362], ["Si", 0.8355, 0.6716, 0.6379], ["Si", 0.8275, 0.1642, 0.6368], ["C", 0.1671, 0.6619, 0.6199], ["C", 0.3292, 0.9967, 0.6212], ["C", 0.1682, 0.1653, 0.6214], ["C", 0.3341, 0.4969, 0.62], ["C", 0.5005, 0.8322, 0.6217], ["C", 0.5, 0.3319, 0.6208], ["C", 0.6681, 0.6652, 0.6213], ["C", 0.8315, 0.0, 0.6208], ["C", 0.6641, 0.1664, 0.6208], ["C", 0.834, 0.5013, 0.6228], ["C", 0.0024, 0.8328, 0.6219], ["C", 0.9985, 0.3287, 0.6215], ["Si", 0.1668, 0.666, 0.5765], ["Si", 0.3321, 0.9995, 0.5773], ["Si", 0.1672, 0.1664, 0.5773], ["Si", 0.3335, 0.4993, 0.5767], ["Si", 0.5004, 0.8332, 0.5774], ["Si", 0.4999, 0.3327, 0.5772], ["Si", 0.6673, 0.6664, 0.5774], ["Si", 0.8326, 0.0003, 0.5772], ["Si", 0.6661, 0.1666, 0.5773], ["Si", 0.833, 0.5006, 0.5778], ["Si", 0.0004, 0.8331, 0.5775], ["Si", 0.9995, 0.3318, 0.5773], ["C", 0.1667, 0.5, 0.5625], ["C", 0.3333, 0.8333, 0.5625], ["C", 0.1667, 1.0, 0.5625], ["C", 0.3333, 0.3333, 0.5625], ["C", 0.5, 0.6667, 0.5625], ["C", 0.5, 0.1667, 0.5625], ["C", 0.6667, 0.5, 0.5625], ["C", 0.8333, 0.8333, 0.5625], ["C", 0.6667, 1.0, 0.5625], ["C", 0.8333, 0.3333, 0.5625], ["C", 0.0, 0.6667, 0.5625], ["C", 0.0, 0.1667, 0.5625], ["Si", 0.1667, 0.5, 0.5186], ["Si", 0.3333, 0.8333, 0.5186], ["Si", 0.1667, 1.0, 0.5186], ["Si", 0.3333, 0.3333, 0.5186], ["Si", 0.5, 0.6667, 0.5186], ["Si", 0.5, 0.1667, 0.5186], ["Si", 0.6667, 0.5, 0.5186], ["Si", 0.8333, 0.8333, 0.5186], ["Si", 0.6667, 1.0, 0.5186], ["Si", 0.8333, 0.3333, 0.5186], ["Si", 0.0, 0.6667, 0.5186], ["Si", 0.0, 0.1667, 0.5186], ["C", 0.1667, 0.6667, 0.504], ["C", 0.3333, 0.0, 0.504], ["C", 0.1667, 0.1667, 0.504], ["C", 0.3333, 0.5, 0.504], ["C", 0.5, 0.8333, 0.504], ["C", 0.5, 0.3333, 0.504], ["C", 0.6667, 0.6667, 0.504], ["C", 0.8333, 0.0, 0.504], ["C", 0.6667, 0.1667, 0.504], ["C", 0.8333, 0.5, 0.504], ["C", 0.0, 0.8333, 0.504], ["C", 0.0, 0.3333, 0.504], ["Si", 0.1667, 0.6667, 0.4602], ["Si", 0.3333, 0.0, 0.4602], ["Si", 0.1667, 0.1667, 0.4602], ["Si", 0.3333, 0.5, 0.4602], ["Si", 0.5, 0.8333, 0.4602], ["Si", 0.5, 0.3333, 0.4602], ["Si", 0.6667, 0.6667, 0.4602], ["Si", 0.8333, 0.0, 0.4602], ["Si", 0.6667, 0.1667, 0.4602], ["Si", 0.8333, 0.5, 0.4602], ["Si", 0.0, 0.8333, 0.4602], ["Si", 0.0, 0.3333, 0.4602], ["C", 1.0, 0.5, 0.4458], ["C", 0.1667, 0.8333, 0.4458], ["C", 0.0, 0.0, 0.4458], ["C", 0.1667, 0.3333, 0.4458], ["C", 0.3333, 0.6667, 0.4458], ["C", 0.3333, 0.1667, 0.4458], ["C", 0.5, 0.5, 0.4458], ["C", 0.6667, 0.8333, 0.4458], ["C", 0.5, 1.0, 0.4458], ["C", 0.6667, 0.3333, 0.4458], ["C", 0.8333, 0.6667, 0.4458], ["C", 0.8333, 0.1667, 0.4458], ["Si", 1.0, 0.5, 0.4019], ["Si", 0.1667, 0.8333, 0.4019], ["Si", 0.0, 0.0, 0.4019], ["Si", 0.1667, 0.3333, 0.4019], ["Si", 0.3333, 0.6667, 0.4019], ["Si", 0.3333, 0.1667, 0.4019], ["Si", 0.5, 0.5, 0.4019], ["Si", 0.6667, 0.8333, 0.4019], ["Si", 0.5, 1.0, 0.4019], ["Si", 0.6667, 0.3333, 0.4019], ["Si", 0.8333, 0.6667, 0.4019], ["Si", 0.8333, 0.1667, 0.4019], ["C", 0.1667, 0.6667, 0.3873], ["C", 0.3333, 0.0, 0.3873], ["C", 0.1667, 0.1667, 0.3873], ["C", 0.3333, 0.5, 0.3873], ["C", 0.5, 0.8333, 0.3873], ["C", 0.5, 0.3333, 0.3873], ["C", 0.6667, 0.6667, 0.3873], ["C", 0.8333, 0.0, 0.3873], ["C", 0.6667, 0.1667, 0.3873], ["C", 0.8333, 0.5, 0.3873], ["C", 0.0, 0.8333, 0.3873], ["C", 0.0, 0.3333, 0.3873], ["H", 0.1667, 0.6667, 0.3624], ["H", 0.3333, 0.0, 0.3624], ["H", 0.1667, 0.1667, 0.3624], ["H", 0.3333, 0.5, 0.3624], ["H", 0.5, 0.8333, 0.3624], ["H", 0.5, 0.3333, 0.3624], ["H", 0.6667, 0.6667, 0.3624], ["H", 0.8333, 0.0, 0.3624], ["H", 0.6667, 0.1667, 0.3624], ["H", 0.8333, 0.5, 0.3624], ["H", 0.0, 0.8333, 0.3624], ["H", 0.0, 0.3333, 0.3624], ["Si", 0.0007, 0.5016, 0.9996], ["Si", 0.1633, 0.8331, 0.9992], ["Si", 0.0018, 0.0024, 0.001], ["Si", 0.1674, 0.3384, 0.9996], ["Si", 0.3314, 0.6692, 0.9986], ["Si", 0.3329, 0.1706, 0.9998], ["Si", 0.5034, 0.5028, 0.0004], ["Si", 0.6693, 0.8361, 0.9994], ["Si", 0.4942, 0.9979, 0.9994], ["Si", 0.6652, 0.333, 0.0014], ["Si", 0.8335, 0.6668, 0.0], ["Si", 0.8335, 0.1668, 0.0003], ["C", 0.1662, 0.6686, 0.0144], ["C", 0.3299, 0.0009, 0.014], ["C", 0.1669, 0.1709, 0.0141], ["C", 0.3353, 0.5037, 0.0135], ["C", 0.5, 0.8337, 0.0133], ["C", 0.4996, 0.3345, 0.0152], ["C", 0.6687, 0.6698, 0.0144], ["C", 0.8342, 0.0015, 0.0152], ["C", 0.6644, 0.1647, 0.0135], ["C", 0.8339, 0.5003, 0.0145], ["C", 0.9992, 0.8339, 0.0142], ["C", 0.9993, 0.3347, 0.0142], ["Si", 0.1666, 0.6671, 0.0581], ["Si", 0.3324, 0.9999, 0.058], ["Si", 0.1667, 0.1677, 0.0582], ["Si", 0.3337, 0.5008, 0.0579], ["Si", 0.4998, 0.8329, 0.0578], ["Si", 0.4996, 0.3333, 0.0585], ["Si", 0.6672, 0.6675, 0.0582], ["Si", 0.8334, 0.0, 0.0586], ["Si", 0.666, 0.1658, 0.0581], ["Si", 0.8338, 0.5002, 0.0583], ["Si", 0.9998, 0.8331, 0.0583], ["Si", 0.9999, 0.3335, 0.0582], ["C", 0.1667, 0.5, 0.0728], ["C", 0.3333, 0.8333, 0.0728], ["C", 0.1667, 1.0, 0.0728], ["C", 0.3333, 0.3333, 0.0728], ["C", 0.5, 0.6667, 0.0728], ["C", 0.5, 0.1667, 0.0728], ["C", 0.6667, 0.5, 0.0728], ["C", 0.8333, 0.8333, 0.0728], ["C", 0.6667, 1.0, 0.0728], ["C", 0.8333, 0.3333, 0.0728], ["C", 0.0, 0.6667, 0.0728], ["C", 0.0, 0.1667, 0.0728], ["Si", 0.1667, 0.5, 0.1168], ["Si", 0.3333, 0.8333, 0.1168], ["Si", 0.1667, 1.0, 0.1168], ["Si", 0.3333, 0.3333, 0.1168], ["Si", 0.5, 0.6667, 0.1168], ["Si", 0.5, 0.1667, 0.1168], ["Si", 0.6667, 0.5, 0.1168], ["Si", 0.8333, 0.8333, 0.1168], ["Si", 0.6667, 1.0, 0.1168], ["Si", 0.8333, 0.3333, 0.1168], ["Si", 0.0, 0.6667, 0.1168], ["Si", 0.0, 0.1667, 0.1168], ["C", 0.1667, 0.6667, 0.1314], ["C", 0.3333, 0.0, 0.1314], ["C", 0.1667, 0.1667, 0.1314], ["C", 0.3333, 0.5, 0.1314], ["C", 0.5, 0.8333, 0.1314], ["C", 0.5, 0.3333, 0.1314], ["C", 0.6667, 0.6667, 0.1314], ["C", 0.8333, 0.0, 0.1314], ["C", 0.6667, 0.1667, 0.1314], ["C", 0.8333, 0.5, 0.1314], ["C", 0.0, 0.8333, 0.1314], ["C", 0.0, 0.3333, 0.1314], ["Si", 0.1667, 0.6667, 0.1751], ["Si", 0.3333, 0.0, 0.1751], ["Si", 0.1667, 0.1667, 0.1751], ["Si", 0.3333, 0.5, 0.1751], ["Si", 0.5, 0.8333, 0.1751], ["Si", 0.5, 0.3333, 0.1751], ["Si", 0.6667, 0.6667, 0.1751], ["Si", 0.8333, 0.0, 0.1751], ["Si", 0.6667, 0.1667, 0.1751], ["Si", 0.8333, 0.5, 0.1751], ["Si", 0.0, 0.8333, 0.1751], ["Si", 0.0, 0.3333, 0.1751], ["C", 1.0, 0.5, 0.1896], ["C", 0.1667, 0.8333, 0.1896], ["C", 0.0, 0.0, 0.1896], ["C", 0.1667, 0.3333, 0.1896], ["C", 0.3333, 0.6667, 0.1896], ["C", 0.3333, 0.1667, 0.1896], ["C", 0.5, 0.5, 0.1896], ["C", 0.6667, 0.8333, 0.1896], ["C", 0.5, 1.0, 0.1896], ["C", 0.6667, 0.3333, 0.1896], ["C", 0.8333, 0.6667, 0.1896], ["C", 0.8333, 0.1667, 0.1896], ["Si", 1.0, 0.5, 0.2335], ["Si", 0.1667, 0.8333, 0.2335], ["Si", 0.0, 0.0, 0.2335], ["Si", 0.1667, 0.3333, 0.2335], ["Si", 0.3333, 0.6667, 0.2335], ["Si", 0.3333, 0.1667, 0.2335], ["Si", 0.5, 0.5, 0.2335], ["Si", 0.6667, 0.8333, 0.2335], ["Si", 0.5, 1.0, 0.2335], ["Si", 0.6667, 0.3333, 0.2335], ["Si", 0.8333, 0.6667, 0.2335], ["Si", 0.8333, 0.1667, 0.2335], ["C", 0.1667, 0.6667, 0.2481], ["C", 0.3333, 0.0, 0.2481], ["C", 0.1667, 0.1667, 0.2481], ["C", 0.3333, 0.5, 0.2481], ["C", 0.5, 0.8333, 0.2481], ["C", 0.5, 0.3333, 0.2481], ["C", 0.6667, 0.6667, 0.2481], ["C", 0.8333, 0.0, 0.2481], ["C", 0.6667, 0.1667, 0.2481], ["C", 0.8333, 0.5, 0.2481], ["C", 0.0, 0.8333, 0.2481], ["C", 0.0, 0.3333, 0.2481], ["H", 0.1667, 0.6667, 0.2729], ["H", 0.3333, 0.0, 0.2729], ["H", 0.1667, 0.1667, 0.2729], ["H", 0.3333, 0.5, 0.2729], ["H", 0.5, 0.8333, 0.2729], ["H", 0.5, 0.3333, 0.2729], ["H", 0.6667, 0.6667, 0.2729], ["H", 0.8333, 0.0, 0.2729], ["H", 0.6667, 0.1667, 0.2729], ["H", 0.8333, 0.5, 0.2729], ["H", 0.0, 0.8333, 0.2729], ["H", 0.0, 0.3333, 0.2729], ["Tm", 0.063, 0.219, 0.87], ["Tm", 0.3063, 0.9854, 0.705], ["O", 0.8235, 0.99, 0.7241], ["O", 0.6249, 0.7372, 0.8898], ["O", 0.4936, 0.4906, 0.673], ["Tm", 0.8344, 0.3483, 0.7071], ["O", 0.3233, 0.6397, 0.6725], ["O", 0.1468, 0.4308, 0.8431], ["O", 0.4071, 0.846, 0.7263], ["O", 0.3088, 0.5828, 0.9013], ["Ti", 0.4527, 0.7314, 0.8804], ["Ti", 0.3301, 0.465, 0.6972], ["O", 0.1367, 0.6849, 0.9103], ["O", 0.4817, 0.9997, 0.7883], ["O", 0.8181, 0.5255, 0.912], ["Ti", 0.3141, 0.5801, 0.8142], ["O", 0.5229, 0.3596, 0.9101], ["Ti", 0.5214, 0.3312, 0.7077], ["O", 0.9836, 0.0015, 0.6721], ["O", 0.682, 0.3947, 0.733], ["O", 0.8675, 0.047, 0.9026], ["O", 0.0113, 0.495, 0.6728], ["O", 0.834, 0.6554, 0.9616], ["Ti", 0.3303, 0.8721, 0.9325], ["O", 0.5825, 0.913, 0.847], ["Ti", 0.8496, 0.3214, 0.8224], ["O", 0.1816, 0.3356, 0.6734], ["O", 0.1298, 0.1116, 0.7666], ["O", 0.2419, 0.5387, 0.7242], ["O", 0.9409, 0.8017, 0.9017], ["O", 0.0136, 0.5076, 0.9612], ["Ti", 0.6133, 0.9468, 0.8065], ["O", 0.0004, 0.0043, 0.9627], ["Ti", 0.8174, 0.7931, 0.7915], ["O", 0.8656, 0.8034, 0.7489], ["Ti", 0.8353, 0.1118, 0.7545], ["O", 0.4761, 0.8797, 0.9046], ["O", 0.1671, 0.1912, 0.8294], ["O", 0.6772, 0.8315, 0.6738], ["O", 0.2236, 0.4175, 0.7845], ["O", 0.1766, 0.7949, 0.6738], ["Ti", 0.1619, 0.63, 0.6979], ["O", 0.8375, 0.1551, 0.9621], ["O", 0.2326, 0.8984, 0.757], ["O", 0.964, 0.4297, 0.7916], ["O", 0.332, 0.182, 0.9624], ["Ti", 0.8509, 0.0076, 0.9438], ["O", 0.6954, 0.1397, 0.7354], ["Ti", 0.5771, 0.4655, 0.8191], ["O", 0.3193, 0.0089, 0.9116], ["O", 0.6898, 0.8521, 0.9613], ["O", 0.8463, 0.701, 0.6759], ["O", 0.4442, 0.3013, 0.7955], ["Ti", 0.0735, 0.9217, 0.7592], ["Ti", 0.0976, 0.4752, 0.7603], ["Ti", 0.1304, 0.5424, 0.8723], ["O", 0.4774, 0.7614, 0.793], ["O", 0.7719, 0.9469, 0.7853], ["O", 0.4843, 0.9995, 0.6725], ["O", 0.6629, 0.3373, 0.6746], ["Tm", 0.5902, 0.2292, 0.7717], ["Ti", 0.1609, 0.4999, 0.9378], ["O", 0.3515, 0.171, 0.6748], ["O", 0.6894, 0.3521, 0.8226], ["O", 0.8064, 0.1674, 0.6745], ["O", 0.2172, 0.6505, 0.7834], ["Ti", 0.7517, 0.4242, 0.8747], ["O", 0.152, 0.8248, 0.9605], ["Ti", 0.6479, 0.4679, 0.9402], ["Ti", 0.7809, 0.7419, 0.8728], ["O", 0.0571, 0.3912, 0.9019], ["O", 0.8083, 0.8295, 0.838], ["Ti", 0.9851, 0.702, 0.9285], ["O", 0.0779, 0.9209, 0.7149], ["O", 0.5262, 0.5077, 0.9628], ["O", 0.8601, 0.1895, 0.8491], ["O", 0.662, 0.3368, 0.9633], ["Ti", 0.8907, 0.8636, 0.7014], ["Ti", 0.2453, 0.255, 0.7938], ["O", 0.0277, 0.563, 0.7298], ["O", 0.977, 0.2909, 0.7413], ["Ti", 0.3445, 0.1918, 0.9201], ["O", 0.6852, 0.5472, 0.8581], ["O", 0.398, 0.3905, 0.7254], ["O", 0.4424, 0.5277, 0.8283], ["O", 0.6617, 0.2403, 0.8831], ["O", 0.7485, 0.1641, 0.7932], ["O", 0.9329, 0.483, 0.8577], ["O", 0.4659, 0.9803, 0.9618], ["Tm", 0.6908, 0.0634, 0.883], ["Tm", 0.6258, 0.965, 0.7008], ["O", 0.3054, 0.6918, 0.849], ["O", 0.3133, 0.6702, 0.9603], ["O", 0.4458, 0.168, 0.7317], ["O", 0.0, 0.8419, 0.7981], ["O", 0.6848, 0.5945, 0.7919], ["Ti", 0.356, 0.8298, 0.767], ["O", 0.2084, 0.2055, 0.902], ["O", 0.17, 0.3642, 0.9615]]}, "definitions": "The barrier for holes is the channel's valence edge less the insulator's, and that for electrons is the insulator's conduction edge less the channel's. By our own rule, the glass's valence edge passes over one filled level for every 20 anions, which in oxides usually puts it 0.2 to 0.7 eV under the highest, and with nitrogen can put it further. Its conduction edge passes over up to as many empty levels that are spread over fewer than ten atoms.", "run_times": ["r²SCAN and HSE06 on the channel's crystal in our DFT code (8 atoms): 8 s on 16 vCPUs (Intel Xeon).", "melt, quench and vibrations of the glass with PET-MAD, 6 runs (116 atoms): 1,499 to 2,337 s each on 4 vCPUs (AMD EPYC, Intel Xeon).", "r²SCAN relaxation of the glass in our DFT code, 6 runs (116 atoms): 326 to 1,073 s each on 16 vCPUs (AMD EPYC, Intel Xeon).", "levels of the glass in our DFT code, once with HSE06 and twice with dielectric-dependent PBE0, 6 runs (116 atoms): 380 to 905 s each on 16 vCPUs (AMD EPYC, Intel Xeon).", "melt and quench of the insulator on the channel with PET-MAD, 10 runs (267 atoms): 1,187 to 3,326 s each on 16 vCPUs (AMD EPYC, Intel Xeon).", "r²SCAN relaxation of the stack in our DFT code, 10 runs (363 atoms): 190 to 526 s each on 16 vCPUs (AMD EPYC, Intel Xeon)."]}